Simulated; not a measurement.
{"formula": "TiRhGe", "space_group": "Ima2", "property": "Bader charges", "method": {"name": "r²SCAN, with Bader's analysis of the density", "program": "our DFT code", "known_error": "In our tests on over 100 crystals, our DFT code's and VASP's mean charges of an element differed by 0.01 e in the median, and by about 0.3 e at most, in perchlorates, where our DFT code's match a calculation with all the electrons."}, "notes": ["Sites are numbered by element in the order of the structure's list, and are given only where an element's atoms differ by 0.05 e or more.", "A Bader charge is not an oxidation state: in a salt it's usually smaller, and in an alloy it also counts how the atoms share the space.", "Our own script averages the atoms' charges, and gives any maximum of the density on a bond between two like atoms of a non-metal or metalloid to those atoms.", "Electrons between the atoms, as in an electride, count as an atom's unless the density has a maximum there.", "The remaining notes are on the crystal's structure and ground state.", "r²SCAN can give a metal moments that are too large, or that the real one lacks, and can choose the wrong order."], "structure": {"cell": {"a": 7.247, "b": 11.31, "c": 6.563}, "sites": [["Ti", "4b", 0.25, 0.0007, 0], ["Ti", "4b", 0.25, 0.225, 0.3478], ["Ti", "4b", 0.25, 0.6953, 0.8776], ["Rh", "4a", 0, 0, 0.3235], ["Rh", "8c", 0.045, 0.6246, 0.2056], ["Ge", "4b", 0.25, 0.0389, 0.5834], ["Ge", "8c", 0.0048, 0.6677, 0.5766]], "relaxed_in": "r²SCAN", "starting_structure": "a calculated one from the Materials Project"}, "values": {"mean_charges_e": {"Ti": 1.45, "Rh": -0.88, "Ge": -0.57}, "charges_of_unlike_sites_e": {"Ti1": 1.45, "Ti2": 1.4, "Ti3": 1.49, "Ge1": -0.1, "Ge2": -0.81}, "mean_basin_volumes_Å3": {"Ti": 10.2, "Rh": 18.0, "Ge": 16.6}}, "ground_state": {"method": "r²SCAN", "program": "our DFT code", "energy_above_hull_meV_per_atom": 0, "magnetic_order": "ferromagnetic"}, "run_times": {"this_property": ["Our DFT code, r²SCAN single point with Bader charges (18 atoms, 384 k-points, spin-polarised): 1.7 min on 16 vCPUs (AMD EPYC)."]}}